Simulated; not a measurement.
{"material": "Sc₃Si₅ on ZnSe(110)", "family": "semiconductors under one contact", "design": {"semiconductor": "ZnSe", "face": "(110)", "contact": "Sc3Si5"}, "name": "Sc₃Si₅ on ZnSe(110)", "semiconductor": "ZnSe", "semiconductor_face": "(110)", "contact": "Sc3Si5", "contact_structure": "AlB₂ type with ordered vacancies", "contact_space_group": "P-62m", "spin": "none, so any magnetic order is left out", "terminating_element": null, "segregated_element": null, "method": "Periodic cells of alternating semiconductor and contact, each with two interfaces and its own orientation of the contact, which takes the strain. The learned potential PET-MAD chose each cell's endings and arrangement. Our DFT code then relaxed all but the semiconductor's middle in r²SCAN (PAW, 480 eV). A barrier joins r²SCAN's Fermi level to the bulk's HSE06 band edges through the electrostatic potential in that middle, with spin–orbit coupling in the valence edge. It and the interface energy are means of the cell's two interfaces. The interface energy is against the bulk semiconductor and the strained contact, whose strain energy is the learned potential's, at the chemical potentials given, which are in the middle of any range that is left free, and against the pure element for any added atoms. That with no reservoir has each cell at the potentials that favour it least, of those that the two crystals allow. A relaxation has settled once its forces are under 0.12 eV/Å and the next step promises under 0.03 eV, or once they are under 0.35 eV/Å and two steps have gained under 0.03 eV.", "check_against_measurements": {"summary": "The calculated electron barriers were compared with 84 published values, for cleanly laid metals and a few silicides on 16 semiconductors, and their difference between two semiconductors under one contact was 0.42 eV off (root mean square), or 0.38 eV without two partly finished cases. Diamond, SiC, GaN and ZnO were then set aside, as their barriers had been 0.6 to 1.2 eV off in separate checks of changing the contact, and on the other eleven it was 0.30 eV off, against 0.58 eV for predicting none, with barriers that were 0.16 eV too low on average, and nearly 0.4 eV on ZnS, ZnTe and CdTe. The difference between two contacts on one III–V crystal was worse than predicting none, and so was that between two nitrides or other such compounds on Si or Ge. On Ge, counting a later comparison, six of the seven contacts that were calculated under 0.35 eV measure 0.49 to 0.60. The ordered alloys, InAs, GaSb, AlSb, AlP, BP, BAs, BeTe, CdSe, the polar faces of CdS, compound contacts on any of these but Si and Ge, hole barriers, interface energies and the effect of changing the face are unchecked.", "properties": {"electron barrier": {"bar": "missed, with an error in a change of 0.42 eV, against a bar of 0.40 and 1.50 for predicting no change, once two partly finished cases are counted", "least_change_taken_as_resolved": "0.45 eV"}}, "failed": {"a barrier's change between two contacts on one III–V crystal": "an error in a change of 0.22 eV, against a bar of 0.40 and 0.17 for predicting no change", "a barrier's change between two nitrides or other such compounds on Si or Ge": "an error in a change of 0.36 eV, against a bar of 0.40 and 0.26 for predicting no change"}}, "notes": ["every interface is clean and at 0 K; the search lets the outer 3 to 4 Å of each crystal mix, which for a reactive metal can take up most or all of the contact, as that may be only 11 Å thick", "the search is short and can miss the lowest arrangement, and the barriers have no image lowering or band bending", "the k-mesh is shifted to leave out the zone's centre, so states at a band's very edge aren't sampled; a negative barrier means that the Fermi level lies in the band, and its size is rough", "VASP supplied the band edges' small steps from the k-mesh to the true extrema, and the spin–orbit shift"], "caution": "Some of these results are doubtful; see the notes after them.", "electron_barrier_eV": 0.78, "hole_barrier_eV": 1.51, "hse06_band_gap_eV": 2.29, "interface_energy_J_per_m2": -0.0, "interface_energy_with_no_reservoir_J_per_m2": 0.82, "values_are": "means over the cells", "cells_without_a_result": 0, "barrier_standard_error_eV": 0.17, "barrier_standard_error_is": "from the difference between a cell's two interfaces", "chemical_potentials_against_the_elements_eV": {"Zn": -0.85, "Se": -0.85, "Sc": -0.86, "Si": -0.51}, "cells": [{"contact_face": "(11-20)", "contact_strains_percent": [3.9, 3.1], "area_angstrom2": 90.8, "formula": "Sc31Se56Si40Zn52", "electron_barrier_eV": 0.78, "hole_barrier_eV": 1.51, "interface_energy_J_per_m2": -0.0, "rough_electron_barriers_at_the_semiconductors_upper_and_lower_faces_from_the_field_in_its_middle_eV": [0.95, 0.61], "k_mesh": [4, 2, 1], "largest_force_eV_per_angstrom": 0.092, "relaxation_settled": true, "thickest_mixed_layer_angstrom": 0.0, "contact_atoms": 71, "contact_atoms_over_3.6_angstrom_from_the_semiconductors": 49, "structure_from_the_learned_potential": {"lattice_angstrom": [[8.015, 0.0, 0.0], [0.0, 11.334, 0.0], [-3.408, 2.634, 41.741]], "species": ["Sc", "Sc", "Sc", "Sc", "Sc", "Sc", "Si", "Si", "Si", "Si", "Si", "Si", "Si", "Si", "Si", "Si", "Sc", "Sc", "Sc", "Sc", "Sc", "Sc", "Se", "Se", "Zn", "Zn", "Se", "Se", "Se", "Se", "Zn", "Zn", "Se", "Se", "Zn", "Zn", "Se", "Se", "Zn", "Zn", "Se", "Se", "Zn", "Zn", "Zn", "Zn", "Zn", "Zn", "Se", "Se", "Se", "Se", "Se", "Se", "Se", "Se", "Zn", "Zn", "Zn", "Zn", "Se", "Se", "Se", "Se", "Zn", "Zn", "Zn", "Zn", "Se", "Se", "Se", "Se", "Zn", "Zn", "Zn", "Zn", "Se", "Se", "Se", "Se", "Zn", "Zn", "Zn", "Zn", "Se", "Se", "Se", "Se", "Zn", "Zn", "Zn", "Zn", "Se", "Se", "Se", "Se", "Zn", "Zn", "Zn", "Zn", "Se", "Se", "Se", "Se", "Zn", "Zn", "Zn", "Zn", "Se", "Se", "Se", "Se", "Zn", "Zn", "Zn", "Zn", "Zn", "Zn", "Zn", "Zn", "Se", "Se", "Se", "Se", "Se", "Se", "Se", "Se", "Zn", "Sc", "Zn", "Sc", "Sc", "Sc", "Sc", "Si", "Si", "Sc", "Sc", "Si", "Si", "Si", "Si", "Si", "Si", "Si", "Si", "Sc", "Sc", "Sc", "Sc", "Sc", "Sc", "Si", "Si", "Si", "Si", "Si", "Si", "Si", "Si", "Si", "Si", "Sc", "Sc", "Sc", "Sc", "Sc", "Sc", "Si", "Si", "Si", "Si", "Si", "Si", "Si", "Si", "Si", "Si"], "cartesian_positions_angstrom": [[7.454, 7.268, -18.492], [3.412, 7.269, -18.498], [3.393, 10.913, -18.321], [7.391, 10.911, -18.322], [3.404, 3.669, -18.315], [7.415, 3.669, -18.314], [1.385, 1.621, -17.819], [5.393, 1.634, -17.98], [1.427, 8.781, -17.149], [5.435, 8.755, -17.152], [1.448, 5.706, -17.109], [5.456, 5.743, -17.101], [1.338, 10.985, -16.197], [5.344, 10.97, -16.214], [5.414, 3.546, -16.196], [1.407, 3.529, -16.145], [7.334, 1.638, -15.846], [3.402, 1.642, -15.845], [3.462, 9.019, -15.3], [7.461, 9.024, -15.3], [3.519, 5.333, -15.132], [7.518, 5.334, -15.133], [5.671, 7.246, -14.203], [1.665, 7.246, -14.208], [4.801, 11.238, -13.8], [0.782, 11.259, -13.795], [6.702, 1.324, -13.389], [2.702, 1.325, -13.402], [4.048, 4.469, -12.257], [0.041, 4.467, -12.258], [6.007, 8.287, -11.993], [2.0, 8.285, -11.998], [4.054, 9.747, -12.005], [0.048, 9.748, -12.01], [2.055, 3.121, -11.84], [6.06, 3.126, -11.83], [1.952, 1.473, -10.002], [5.959, 1.474, -9.997], [0.054, 5.636, -10.081], [4.06, 5.639, -10.08], [6.07, 7.03, -9.964], [2.062, 7.031, -9.966], [3.958, 11.375, -10.039], [7.965, 11.375, -10.039], [6.019, 8.516, -7.993], [2.012, 8.516, -7.993], [1.993, 2.846, -7.972], [6.001, 2.847, -7.97], [4.01, 9.936, -8.049], [8.017, 9.936, -8.049], [8.011, 4.255, -8.045], [4.003, 4.255, -8.046], [6.011, 7.084, -6.011], [6.011, 1.417, -6.011], [2.004, 7.084, -6.011], [2.004, 1.417, -6.011], [0.0, 0.0, -6.011], [0.0, 5.667, -6.011], [4.007, 0.0, -6.011], [4.007, 5.667, -6.011], [0.0, 9.918, -4.007], [0.0, 4.25, -4.007], [4.007, 9.918, -4.007], [4.007, 4.25, -4.007], [2.004, 2.834, -4.007], [2.004, 8.501, -4.007], [6.011, 2.834, -4.007], [6.011, 8.501, -4.007], [2.004, 1.417, -2.004], [2.004, 7.084, -2.004], [6.011, 1.417, -2.004], [6.011, 7.084, -2.004], [4.007, 5.667, -2.004], [4.007, 0.0, -2.004], [0.0, 5.667, -2.004], [0.0, 0.0, -2.004], [4.007, 4.25, 0.0], [4.007, 9.918, 0.0], [0.0, 4.25, 0.0], [0.0, 9.918, 0.0], [6.011, 8.501, 0.0], [6.011, 2.834, 0.0], [2.004, 8.501, 0.0], [2.004, 2.834, 0.0], [6.011, 7.084, 2.004], [6.011, 1.417, 2.004], [2.004, 7.084, 2.004], [2.004, 1.417, 2.004], [0.0, 0.0, 2.004], [0.0, 5.667, 2.004], [4.007, 0.0, 2.004], [4.007, 5.667, 2.004], [0.0, 9.918, 4.007], [0.0, 4.25, 4.007], [4.007, 9.918, 4.007], [4.007, 4.25, 4.007], [2.004, 2.834, 4.007], [2.004, 8.501, 4.007], [6.011, 2.834, 4.007], [6.011, 8.501, 4.007], [2.004, 1.417, 6.011], [2.004, 7.084, 6.011], [6.011, 1.417, 6.011], [6.011, 7.084, 6.011], [4.007, 5.667, 6.011], [4.007, 0.0, 6.011], [0.0, 5.667, 6.011], [0.0, 0.0, 6.011], [0.017, 4.204, 7.976], [3.989, 4.205, 7.978], [4.036, 9.926, 8.02], [7.986, 9.925, 8.019], [2.005, 8.621, 7.891], [6.011, 2.818, 8.041], [6.011, 8.444, 8.059], [2.004, 2.709, 8.123], [7.82, 5.763, 9.798], [4.207, 5.76, 9.803], [0.09, 11.384, 9.971], [3.916, 11.385, 9.972], [2.005, 7.089, 9.939], [6.011, 1.399, 10.095], [2.003, 1.473, 10.202], [6.012, 7.258, 10.167], [7.928, 9.982, 12.032], [4.093, 9.977, 12.031], [4.033, 4.224, 11.833], [7.992, 4.229, 11.828], [2.002, 8.694, 12.065], [2.007, 5.762, 12.19], [6.015, 2.649, 12.205], [0.022, 0.366, 14.132], [3.977, 0.367, 14.132], [7.987, 8.108, 14.113], [4.027, 8.109, 14.114], [6.01, 9.921, 14.891], [2.003, 9.903, 14.852], [7.931, 4.264, 14.455], [4.091, 4.261, 14.463], [6.012, 2.329, 14.724], [2.003, 2.4, 14.815], [6.011, 6.159, 14.926], [2.006, 6.049, 14.833], [6.002, 0.483, 16.198], [1.994, 0.478, 16.182], [1.996, 8.003, 16.174], [6.002, 8.043, 16.234], [3.984, 9.914, 17.142], [8.028, 9.914, 17.141], [-0.001, 2.223, 17.145], [3.992, 2.221, 17.146], [8.003, 6.261, 17.165], [4.006, 6.263, 17.165], [2.001, 4.229, 16.542], [6.004, 4.234, 17.685], [2.005, 8.268, 18.487], [6.011, 8.456, 18.547], [2.001, 11.539, 18.495], [6.009, 11.328, 18.545], [1.999, 5.85, 19.036], [6.006, 6.11, 19.195], [1.997, 2.618, 19.037], [6.003, 2.36, 19.196], [7.972, 4.239, 20.161], [4.036, 4.239, 20.164], [8.02, 0.633, 20.333], [3.988, 0.633, 20.332], [8.031, 7.84, 20.341], [3.991, 7.841, 20.341], [2.006, 9.9, 20.705], [6.013, 9.916, 20.837], [1.992, 2.724, 21.499], [5.999, 2.828, 21.575], [2.002, 5.772, 21.505], [6.008, 5.655, 21.579], [1.996, 0.423, 22.282], [6.001, 0.487, 22.288], [2.007, 8.071, 22.306], [6.014, 8.009, 22.296]]}, "structure_relaxed_in_r2scan": {"lattice_angstrom": [[8.015, 0.0, 0.0], [0.0, 11.334, 0.0], [-3.386, 2.633, 41.774]], "species": ["Sc", "Sc", "Sc", "Sc", "Sc", "Sc", "Si", "Si", "Si", "Si", "Si", "Si", "Si", "Si", "Si", "Si", "Sc", "Sc", "Sc", "Sc", "Sc", "Sc", "Se", "Se", "Zn", "Zn", "Se", "Se", "Se", "Se", "Zn", "Zn", "Se", "Se", "Zn", "Zn", "Se", "Se", "Zn", "Zn", "Se", "Se", "Zn", "Zn", "Zn", "Zn", "Zn", "Zn", "Se", "Se", "Se", "Se", "Se", "Se", "Se", "Se", "Zn", "Zn", "Zn", "Zn", "Se", "Se", "Se", "Se", "Zn", "Zn", "Zn", "Zn", "Se", "Se", "Se", "Se", "Zn", "Zn", "Zn", "Zn", "Se", "Se", "Se", "Se", "Zn", "Zn", "Zn", "Zn", "Se", "Se", "Se", "Se", "Zn", "Zn", "Zn", "Zn", "Se", "Se", "Se", "Se", "Zn", "Zn", "Zn", "Zn", "Se", "Se", "Se", "Se", "Zn", "Zn", "Zn", "Zn", "Se", "Se", "Se", "Se", "Zn", "Zn", "Zn", "Zn", "Zn", "Zn", "Zn", "Zn", "Se", "Se", "Se", "Se", "Se", "Se", "Se", "Se", "Zn", "Sc", "Zn", "Sc", "Sc", "Sc", "Sc", "Si", "Si", "Sc", "Sc", "Si", "Si", "Si", "Si", "Si", "Si", "Si", "Si", "Sc", "Sc", "Sc", "Sc", "Sc", "Sc", "Si", "Si", "Si", "Si", "Si", "Si", "Si", "Si", "Si", "Si", "Sc", "Sc", "Sc", "Sc", "Sc", "Sc", "Si", "Si", "Si", "Si", "Si", "Si", "Si", "Si", "Si", "Si"], "cartesian_positions_angstrom": [[7.428, 7.271, -18.555], [3.392, 7.271, -18.555], [3.374, 10.89, -18.337], [7.367, 10.891, -18.336], [3.387, 3.685, -18.317], [7.389, 3.682, -18.316], [1.349, 1.616, -17.79], [5.359, 1.628, -17.872], [1.402, 8.781, -17.177], [5.41, 8.804, -17.182], [1.416, 5.706, -17.137], [5.424, 5.709, -17.128], [1.329, 11.006, -16.237], [5.335, 11.033, -16.242], [5.391, 3.501, -16.177], [1.386, 3.517, -16.164], [7.337, 1.651, -15.819], [3.348, 1.651, -15.82], [3.447, 9.022, -15.341], [7.448, 9.024, -15.341], [3.487, 5.343, -15.166], [7.504, 5.347, -15.166], [5.675, 7.244, -14.213], [1.667, 7.244, -14.211], [4.853, 11.247, -13.811], [0.84, 11.252, -13.81], [6.768, 1.306, -13.341], [2.759, 1.304, -13.346], [4.052, 4.471, -12.236], [0.046, 4.472, -12.233], [6.046, 8.283, -12.012], [2.039, 8.283, -12.011], [4.094, 9.741, -11.997], [0.088, 9.74, -12.0], [2.055, 3.125, -11.839], [6.062, 3.128, -11.837], [1.946, 1.471, -9.982], [5.954, 1.471, -9.98], [0.067, 5.638, -10.083], [4.074, 5.638, -10.085], [6.082, 7.03, -9.959], [2.075, 7.03, -9.958], [3.95, 11.374, -10.057], [7.957, 11.374, -10.059], [6.019, 8.52, -8.004], [2.012, 8.52, -8.003], [1.995, 2.85, -7.974], [6.002, 2.85, -7.973], [4.011, 9.936, -8.042], [8.018, 9.937, -8.043], [8.013, 4.257, -8.032], [4.006, 4.257, -8.032], [6.011, 7.084, -6.011], [6.011, 1.417, -6.011], [2.004, 7.084, -6.011], [2.004, 1.417, -6.011], [0.0, 0.0, -6.011], [0.0, 5.667, -6.011], [4.007, 0.0, -6.011], [4.007, 5.667, -6.011], [0.0, 9.918, -4.007], [0.0, 4.25, -4.007], [4.007, 9.918, -4.007], [4.007, 4.25, -4.007], [2.004, 2.834, -4.007], [2.004, 8.501, -4.007], [6.011, 2.834, -4.007], [6.011, 8.501, -4.007], [2.004, 1.417, -2.004], [2.004, 7.084, -2.004], [6.011, 1.417, -2.004], [6.011, 7.084, -2.004], [4.007, 5.667, -2.004], [4.007, 0.0, -2.004], [0.0, 5.667, -2.004], [0.0, 0.0, -2.004], [4.007, 4.25, 0.0], [4.007, 9.918, 0.0], [0.0, 4.25, 0.0], [0.0, 9.918, 0.0], [6.011, 8.501, 0.0], [6.011, 2.834, 0.0], [2.004, 8.501, 0.0], [2.004, 2.834, 0.0], [6.011, 7.084, 2.004], [6.011, 1.417, 2.004], [2.004, 7.084, 2.004], [2.004, 1.417, 2.004], [0.0, 0.0, 2.004], [0.0, 5.667, 2.004], [4.007, 0.0, 2.004], [4.007, 5.667, 2.004], [0.0, 9.918, 4.007], [0.0, 4.25, 4.007], [4.007, 9.918, 4.007], [4.007, 4.25, 4.007], [2.004, 2.834, 4.007], [2.004, 8.501, 4.007], [6.011, 2.834, 4.007], [6.011, 8.501, 4.007], [2.004, 1.417, 6.011], [2.004, 7.084, 6.011], [6.011, 1.417, 6.011], [6.011, 7.084, 6.011], [4.007, 5.667, 6.011], [4.007, 0.0, 6.011], [0.0, 5.667, 6.011], [0.0, 0.0, 6.011], [0.011, 4.203, 7.961], [3.996, 4.204, 7.962], [4.036, 9.932, 8.012], [7.986, 9.933, 8.012], [2.004, 8.629, 7.903], [6.01, 2.817, 8.054], [6.011, 8.451, 8.065], [2.004, 2.722, 8.123], [7.827, 5.755, 9.794], [4.194, 5.755, 9.795], [0.09, 11.395, 9.984], [3.915, 11.395, 9.984], [2.003, 7.091, 9.916], [6.01, 1.414, 10.094], [2.003, 1.488, 10.18], [6.011, 7.24, 10.141], [7.906, 10.0, 12.042], [4.111, 9.999, 12.042], [4.011, 4.256, 11.826], [8.006, 4.255, 11.827], [2.001, 8.77, 12.134], [2.001, 5.826, 12.167], [6.008, 2.686, 12.213], [0.015, 0.36, 14.162], [3.984, 0.36, 14.162], [7.987, 8.12, 14.151], [4.028, 8.12, 14.15], [6.006, 9.906, 14.928], [1.999, 9.9, 14.878], [7.942, 4.257, 14.438], [4.071, 4.256, 14.438], [6.006, 2.35, 14.726], [1.998, 2.375, 14.795], [6.006, 6.172, 14.827], [1.999, 6.063, 14.834], [6.008, 0.494, 16.194], [2.001, 0.481, 16.189], [2.004, 7.986, 16.192], [6.01, 8.005, 16.232], [3.982, 9.915, 17.142], [8.033, 9.915, 17.142], [0.008, 2.222, 17.174], [3.989, 2.223, 17.173], [8.01, 6.256, 17.199], [4.006, 6.253, 17.198], [2.002, 4.246, 16.466], [6.005, 4.22, 17.658], [2.001, 8.238, 18.506], [6.008, 8.396, 18.542], [1.999, 11.538, 18.504], [6.006, 11.36, 18.545], [2.0, 5.836, 19.072], [6.007, 6.084, 19.217], [1.996, 2.59, 19.081], [6.003, 2.355, 19.211], [7.976, 4.216, 20.198], [4.033, 4.217, 20.195], [8.013, 0.655, 20.34], [3.995, 0.657, 20.341], [8.027, 7.802, 20.356], [3.993, 7.803, 20.357], [1.996, 9.891, 20.716], [6.008, 9.907, 20.815], [1.996, 2.683, 21.495], [6.002, 2.801, 21.58], [2.004, 5.812, 21.511], [6.009, 5.669, 21.594], [2.0, 0.423, 22.288], [6.006, 0.478, 22.3], [2.009, 8.07, 22.323], [6.017, 8.006, 22.313]]}}], "notes_on_the_results": {"notes": ["in cell 1 the two interfaces together are rich in the semiconductor's anions, as the search could choose among a face's endings and add atoms; a real contact with fewer to draw on could have another barrier", "a negative interface energy may mean that the two crystals gain by reacting, or may come from where a free chemical potential was put in its range. The barrier is that of the arrangements found, and another search could give a different one", "the search could add or remove atoms at the chemical potentials given, as if from a reservoir, and the interface energy includes what that gained; had the two crystals been their only source, with pure elements left over, the same cells would give 0.82 J/m², or less if those elements reacted in turn", "the calculated gap is 0.2 to 0.4 eV narrower than the measured one"]}, "run_times": ["structure search with the learned potential PET-MAD, 3 runs (179 to 235 atoms): 752 to 1,126 s each on 16 vCPUs (AMD EPYC).", "r²SCAN relaxation in our DFT code (179 atoms): 271 s on 16 vCPUs (AMD EPYC).", "r²SCAN single point in our DFT code (179 atoms): 428 s on 60 vCPUs (Intel Xeon)."]}